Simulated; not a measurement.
{"formula": "La4Si2O7S3", "space_group": "I4_1/amd", "property": "point defect", "of": {"defect": "S vacancy", "site": ["S", "4a", 0, 0.75, 0.125]}, "method": {"name": "HSE06 supercell at one k-point, with the atoms held where r²SCAN left them after a search in PBEsol, and corrected for its size", "program": "VASP 6.6.1, with our DFT code for the band gap and the permittivities, and pydefect 0.10.1 for the correction", "known_error": "Seven anion vacancies' levels were 0.5 eV from measured ones on average."}, "notes": ["The remaining notes are on the crystal's structure and ground state.", "The gap in r²SCAN is typically 20 to 30% too narrow, by our tests."], "caution": "Some of these results are doubtful; see the notes after them.", "values": {"host_band_gap_eV": 3.74, "stable_charges": [2, 1, 0], "further_charges_may_be_stable": true, "transition_levels": [{"charges": "+2/+1", "above_valence_band_eV": 2.65, "below_conduction_band_eV": 1.09}, {"charges": "+1/0", "above_valence_band_eV": 3.42, "below_conduction_band_eV": 0.32}]}, "structure": {"origin_choice": 2, "cell": {"a": 12.159, "c": 14.443}, "sites": [["La", "16g", 0.1709, 0.4209, 0.875], ["La", "16h", 0, 0.0124, 0.3424], ["Si", "16h", 0, 0.1266, 0.0977], ["O", "8e", 0, 0.25, 0.1435], ["O", "16h", 0, 0.0264, 0.1742], ["O", "32i", 0.1164, 0.11, 0.044], ["S", "4a", 0, 0.75, 0.125], ["S", "4b", 0, 0.25, 0.375], ["S", "16f", 0.3506, 0, 0]], "relaxed_in": "r²SCAN", "starting_structure": "a measured one from the Crystallography Open Database"}, "ground_state": {"method": "r²SCAN", "program": "our DFT code", "energy_above_hull_meV_per_atom": 0, "magnetic_order": "none"}, "notes_on_the_results": {"notes": ["Charges from +2 to 0 were calculated, in a supercell of 64 atoms whose images lie 11.2 Å apart. There, at one mean-value k-point, away from Γ, VASP relaxed seven defect structures with PBEsol, and then, with r²SCAN, the best at each charge that the defect held. A relaxation stops, often at its first step in the second functional, once it is predicted to gain under 4 meV more in the first or 8 meV in the second, and that gain is counted. One that runs out of steps may have up to 50 meV left. The size correction (after Kumagai and Oba) uses a static permittivity of 17.3 to 18.4 by axis. Of three sites it is on the one that is lowest at a charge of +2, by 1.05 and 1.06 eV in PBEsol. Its other charges were started only there, and on another site its levels may differ.", "VASP then ran HSE06 on three of the defect's structures and on the perfect cell, with the atoms held. Those are the states that were stable in r²SCAN or might become so, and the hybrid hasn't tested any other charge. The valence-band top is the perfect cell's highest level, moved by r²SCAN's step from its k-point to the true top, and the gap of 3.7 eV is HSE06's by our DFT code.", "As the Fermi level rises through the gap, the defect's charge goes from +2 to +1, then 0. (+2/+1) lies 2.65 eV above the valence-band top and 1.09 eV below the conduction-band bottom. (+1/0) lies 3.42 eV above the valence-band top and 0.32 eV below the conduction-band bottom. No negative state was found to be stable in the gap.", "Counting from the valence-band top, the study from r²SCAN's energies, in the same gap, has (+2/+1) at 2.50 eV; (+1/0) at 3.31 eV.", "At a charge of +2, its 4 nearest La (at first 2.94 Å away) move about 0.2 Å outwards, its 12 nearest O (at first 3.29 to 3.43 Å away) move about 0.15 Å inwards, and its 4 nearest Si (at first 3.55 Å away) move about 0.1 Å inwards. At a charge of +1, with one unpaired electron and 76% of the atoms' spin on four La, its 4 nearest La (at first 2.94 Å away) move about 0.1 Å outwards, its 12 nearest O (at first 3.29 to 3.43 Å away) move about 0.05 Å inwards, and its 4 nearest Si (at first 3.55 Å away) move about 0.05 Å inwards. At a charge of 0, its 4 nearest La (at first 2.94 Å away) move about 0.05 Å outwards, its 12 nearest O (at first 3.29 to 3.43 Å away) move about 0.05 Å inwards, and its 4 nearest Si (at first 3.55 Å away) move by under 0.05 Å on average.", "Much of the conduction-band bottom lies on La, whose 4f levels r²SCAN misplaces, so the defect's levels are less sure than usual. No run was made at a negative charge, since the search stops where PBEsol shows no level of the defect's own for more electrons, so such a state isn't ruled out.", "HSE06 often makes so wide a gap too narrow, by a few tenths of an eV or, in the widest, by over 2 eV, so levels may lie further from one edge or both than is given, and one just inside the true gap may be missed."]}, "run_times": {"this_property": ["Our DFT code, r²SCAN single point (64 atoms, 2×2×2 k-mesh): 18 s on 4 vCPUs (AMD EPYC 9R45).", "Our DFT code, HSE06 single point with band energies (64 atoms, 2×2×2 k-mesh, bands at 1 k-point): 7.5 min on 32 vCPUs (Intel Xeon).", "Our DFT code, r²SCAN single point with band energies (64 atoms, 16 k-points, bands at 4 k-points): 15 s on 16 vCPUs (Intel Xeon).", "Our DFT code, r²SCAN DFPT Γ-point phonons, permittivity and Born charges with their ground state (64 atoms, 16 k-points, further k-points of its own for the field's response): 5.3 min on 16 vCPUs (AMD EPYC).", "pydefect, finite-size charge corrections, 9 runs: 2 to 3 s each on 4 vCPUs (AMD EPYC), summing to 22 s.", "Its runs, timed or not, include those on the perfect crystal, and the semilocal search for the defect's structures."]}}